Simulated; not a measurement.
{"formula": "LiGaSiO4", "space_group": "R3", "property": "band gap", "method": {"name": "HSE06, without phonons or spin–orbit coupling, but for the values that name the coupling", "program": "dft"}, "values": {"band_gap_eV": 6.15, "gap_type": "direct", "valence_top_at": "Γ", "conduction_bottom_at": "Γ", "least_direct_gap_eV": 6.15, "band_gap_with_spin_orbit_eV": 6.14}, "structure": {"cell": {"a": 13.642, "c": 9.082}, "sites": [["Li", "9b", 0.0168, 0.2069, 0], ["Li", "9b", 0.143, 0.6881, 0.1639], ["Ga", "9b", 0.0194, 0.2152, 0.3319], ["Ga", "9b", 0.1376, 0.6805, 0.4985], ["Si", "9b", 0.0126, 0.2099, 0.6666], ["Si", "9b", 0.1373, 0.6833, 0.833], ["O", "9b", 0.0016, 0.3235, 0.6655], ["O", "9b", 0.0123, 0.6714, 0.8334], ["O", "9b", 0.0733, 0.2034, 0.5141], ["O", "9b", 0.0818, 0.207, 0.81], ["O", "9b", 0.1038, 0.2149, 0.1759], ["O", "9b", 0.2024, 0.7394, 0.678], ["O", "9b", 0.2109, 0.7576, 0.974], ["O", "9b", 0.2173, 0.7682, 0.342]], "relaxed_in": "r²SCAN", "starting_structure": "a measured one from the Crystallography Open Database"}, "ground_state": {"method": "r²SCAN", "program": "dft", "energy_above_hull_meV_per_atom": 0, "band_gap_eV": 4.92, "magnetic_order": "none"}, "notes_on_the_results": {"notes": ["The gap with spin–orbit coupling is HSE06's, less the 0.01 eV that the coupling takes from the gap in r²SCAN on this structure."], "on_the_method": {"known_error": "In our tests on 19 crystals other than halides to which it gave over 6 eV, HSE06 missed the measured gap, mostly an edge of absorption, by 0.65 eV on average, and was usually too narrow."}}, "run_times": {"this_property": ["HSE06 single point with band energies (42 atoms, 3×3×3 k-mesh, bands at 3 k-points): 88 s on 16 vCPUs (AMD EPYC).", "r²SCAN+SOC single point with band energies (42 atoms, 3×3×3 k-mesh, with a search for the band edges over many further k-points): 1.8 min on 16 vCPUs (AMD EPYC).", "Together these used 52 vCPU-minutes.", "Of these, the runs added for a study of the band edges with spin–orbit coupling (methods run: r²SCAN+SOC) used 28 vCPU-minutes.", "A calculation may also rest on runs that weren't added for it."]}}